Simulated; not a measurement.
{"material": "amorphous Ta₅₉Nb₂₂Zr₁₀Ga₉ oxide", "nominal_atomic_percent": {"Ga": 2.68, "Nb": 6.55, "O": 70.24, "Ta": 17.56, "Zr": 2.98}, "how_its_cells_were_made": "The learned potential PET-MAD-S 1.6 cooled 6 melts of about 100 atoms (starting temperature 3900 to 4400 K) at 85 to 98 K/ps, with its pressure corrected to DFT's, to 45% of their starting temperature, and then to 300 K in a few ps. VASP, in r²SCAN+rVV10 without spin, then relaxed each glass's atoms and volume at 0 K. Springs kept the hot anions from pairing. So fast a quench leaves more disorder than a real glass has, and the composition may really crystallise or unmix.", "cell": "Number 4 of 6. One cell's values scatter about the glass's.", "atoms_in_the_cell": {"Ga": 3, "Nb": 7, "O": 73, "Ta": 18, "Zr": 3}, "structure": {"method": "A learned potential's quench, last relaxed in r²SCAN+rVV10 by our DFT code.", "cubic_cell_side_angstrom": 11.33, "positions_angstrom": {"Ga": [[10.36, 2.61, 4.56], [1.7, 6.24, 7.7], [2.26, 0.82, 10.58]], "Nb": [[2.41, 4.29, 4.88], [9.87, 6.86, 10.46], [6.23, 1.67, 7.87], [4.53, 7.2, 6.1], [3.44, 9.09, 3.71], [5.54, 5.93, 3.47], [4.35, 9.29, 0.05]], "O": [[9.27, 2.96, 10.57], [1.27, 4.58, 8.53], [1.13, 5.77, 5.93], [9.52, 0.66, 9.01], [1.56, 6.71, 9.72], [4.17, 10.82, 4.24], [4.63, 1.24, 6.76], [3.54, 6.46, 7.44], [3.3, 2.8, 4.09], [0.43, 3.52, 0.38], [1.12, 5.16, 3.47], [10.45, 3.1, 2.74], [10.12, 7.16, 5.98], [8.54, 7.54, 0.49], [4.98, 7.74, 4.03], [7.9, 1.87, 2.64], [11.27, 0.99, 10.76], [10.37, 3.18, 7.97], [2.36, 5.53, 0.73], [11.2, 6.17, 0.47], [6.18, 6.0, 5.51], [9.49, 5.32, 3.9], [7.87, 1.07, 6.72], [11.2, 7.46, 3.37], [2.75, 3.63, 6.56], [8.65, 3.23, 4.99], [5.89, 7.97, 0.3], [6.74, 4.39, 3.79], [0.17, 0.87, 7.05], [7.65, 10.68, 4.56], [4.41, 5.07, 2.23], [10.09, 0.81, 4.84], [8.33, 4.95, 7.3], [5.47, 0.6, 1.83], [4.63, 8.95, 9.35], [1.64, 9.91, 3.99], [1.64, 1.69, 9.0], [0.51, 3.23, 5.38], [8.91, 10.41, 11.04], [2.61, 8.65, 11.06], [10.78, 9.96, 5.79], [4.24, 9.47, 1.9], [3.76, 5.59, 4.8], [2.21, 0.75, 5.55], [7.69, 4.63, 1.12], [5.2, 1.79, 9.45], [7.42, 10.13, 2.02], [6.13, 3.3, 6.59], [0.67, 1.04, 3.22], [8.62, 9.54, 7.1], [6.08, 10.43, 11.01], [4.75, 2.77, 0.63], [11.02, 9.81, 8.59], [11.08, 8.46, 10.81], [10.52, 5.17, 9.74], [5.38, 5.42, 10.87], [0.95, 8.0, 7.72], [5.86, 1.45, 4.36], [1.62, 10.59, 9.7], [7.47, 8.58, 9.65], [8.15, 5.72, 10.12], [1.98, 1.39, 0.95], [7.3, 1.33, 11.19], [2.82, 3.88, 10.39], [7.5, 2.82, 8.71], [2.55, 7.78, 2.68], [3.86, 11.26, 10.96], [3.27, 8.49, 5.6], [6.4, 11.1, 8.26], [6.71, 6.63, 2.26], [5.87, 8.25, 6.94], [9.8, 7.5, 8.71], [9.88, 0.97, 1.33]], "Ta": [[7.57, 9.35, 0.34], [0.71, 11.31, 4.8], [1.17, 8.66, 9.67], [0.05, 0.34, 8.85], [8.81, 11.09, 5.9], [10.98, 6.15, 4.62], [6.85, 0.45, 3.06], [9.02, 3.98, 8.95], [6.99, 6.18, 0.31], [10.32, 8.6, 7.17], [1.11, 4.87, 10.54], [6.23, 9.26, 8.51], [5.45, 1.1, 11.27], [7.33, 4.4, 5.82], [4.08, 1.24, 5.0], [4.03, 4.46, 0.39], [0.22, 1.88, 1.44], [9.18, 1.06, 10.87]], "Zr": [[1.18, 6.6, 2.03], [1.04, 2.88, 7.41], [8.47, 3.82, 2.77]]}}, "density": {"method": "The volume that VASP's r²SCAN+rVV10 gave after the learned potential's quench.", "known_error": "It was 4% from the measured density (root mean square) in 45 oxide glasses and dense films.", "g_per_cm3": 6.35}, "thermal_conductivity": {"method": "Calculated by the harmonic theory of Allen and Feldman, in r²SCAN+rVV10 without spin, by our plane-wave PAW DFT code. That relaxed the cell's atoms again at its volume, to 0.003 eV/Å, and found its force constants by perturbation theory, at 500 eV and Γ. They were interpolated to 4×4×4 wavevectors, with the long-ranged forces of the Born charges. A mode's diffusivity sums its couplings to the others by the heat flux, and we gave that sum's delta function a Gaussian's standard deviation of 1.1 meV, which is four spacings of the lower half of the modes. The modes have Bose–Einstein statistics, and the structure is frozen at every temperature. Anharmonicity, the long free paths of sound waves, any electrons' heat and a film's interfaces are left out.", "known_error": "It usually reads low, and it failed its check on films. For about 55 bulk oxide glasses at room temperature, it gave a median 0.8 of the measured value, and 0.65 to 1.1 for eight in ten. About a quarter of those were measured as diffusivities, which we multiplied by our own heat capacities. For 19 oxide and nitride films the median was 0.8 too, but that range was 0.5 to 1.6, and it predicted the changes between one laboratory's films no better than assuming none. In–Zn and In–Ga–Zn oxides read 0.45 to 0.75, and no oxide of Hf or Zr could be checked. Other temperatures are nearly unchecked, and the cold values can be much lower still, as Si₃N₄'s was at 100 K.", "cautions": ["Some of these results are doubtful; see the notes after them."], "at_300_k_w_per_m_k": 0.677, "along_x_y_and_z_at_300_k_w_per_m_k": [0.623, 0.694, 0.713], "by_temperature_w_per_m_k": {"100 K": 0.342, "150 K": 0.468, "200 K": 0.559, "250 K": 0.627, "300 K": 0.677, "400 K": 0.742, "500 K": 0.78, "600 K": 0.804}, "notes_on_the_results": {"cautions": ["In this cell, some interpolated modes away from Γ are imaginary, and are left out."]}}, "dielectric_response": {"method": "Perturbation theory in r²SCAN+rVV10 by our DFT code, on a shifted 2×2×2 mesh, with the ions' part from the harmonic modes at Γ. One soft mode can dominate that part in a cell.", "known_error": "These weren't themselves checked against measurements. In 356 oxide cells both constants were a median 2% above those of a method in VASP, whose static constant erred by about 25% against measured oxides. That one was 1.6 to 1.8 times too high for five of nine films with much La or Zr, and only 0.4 to 0.6 of the four highest measured constants, those of Nb₂O₅, SrTa₂O₆, LaLuO₃ and a bismuth borate.", "electronic_dielectric_constant": 4.32, "static_dielectric_constant": 18.8, "mean_born_charges_e": {"Ga": 3.34, "Nb": 6.48, "O": -2.48, "Ta": 6.07, "Zr": 5.52}}, "run_times": ["r²SCAN+rVV10 relaxation, perturbation theory with a field and Allen–Feldman sums in our DFT code (104 atoms): 756 s on 16 vCPUs (AMD EPYC)."]}